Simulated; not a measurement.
{"formula": "SrMg(SO4)2", "space_group": "R-3", "property": "Seebeck coefficient against doping and temperature", "of": {"carriers": "holes"}, "method": {"name": "Boltzmann equation at a constant relaxation time, on r²SCAN's bands with spin–orbit coupling", "program": "The DFT code and BoltzTraP2 26.3.1", "known_error": "In our only tests with gaps over 1 eV in r²SCAN, on three oxides and TiCoSb, whose gaps reach 2.2 eV, it fell short of all 14 measured coefficients, typically by a third."}, "notes": ["BoltzTraP2 interpolated the bands from 106 k-points that symmetry leaves distinct, and misses further points near the edges by about 2 meV.", "Each mass is that of one parabolic band with as many holes and the same conductivity or Seebeck coefficient.", "The values without an axis are for grains of all orientations side by side.", "While one sign of carrier conducts, the coefficient depends on how the relaxation time changes with energy, and not on its length. The second set of values has scattering in proportion to the density of states, which in doped crystals missed measurements by more, nearly always falling short, and sometimes had the wrong sign.", "Doping only moves the Fermi level in the static crystal's bands, which is crude at 10²¹ per cm³. Phonon drag and polarons are left out, and whether the crystal can be so doped or so heated isn't calculated.", "The remaining notes are on the crystal's structure and ground state.", "The gap in r²SCAN is typically 20 to 30% too narrow, by our tests."], "caution": "Some of these results are doubtful; see the notes after them.", "values": {"net_doping_per_cm3": [1e+18, 1e+19, 1e+20, 1e+21], "seebeck_coefficient_microvolt_per_K": {"300 K": [802, 604, 407, 221], "600 K": [889, 691, 493, 296], "900 K": [926, 728, 529, 331]}, "seebeck_coefficient_with_scattering_by_density_of_states_microvolt_per_K": {"300 K": [702, 504, 309, 135], "600 K": [825, 627, 429, 238], "900 K": [890, 693, 495, 300]}, "seebeck_coefficient_by_axis_microvolt_per_K": {"a": {"300 K": [806, 607, 410, 223], "600 K": [887, 688, 490, 293], "900 K": [922, 724, 526, 328]}, "c": {"300 K": [777, 579, 383, 206], "600 K": [909, 711, 513, 320], "900 K": [952, 754, 556, 358]}}, "conductivity_over_relaxation_time_1e18_per_ohm_m_s": {"300 K": [0.004, 0.04, 0.39, 3.7], "600 K": [0.0027, 0.027, 0.27, 2.6], "900 K": [0.0021, 0.021, 0.21, 2.0]}, "conductivity_over_relaxation_time_by_axis_1e18_per_ohm_m_s": {"a": {"300 K": [0.0053, 0.053, 0.52, 5.0], "600 K": [0.0036, 0.036, 0.36, 3.5], "900 K": [0.0028, 0.028, 0.27, 2.7]}, "c": {"300 K": [0.0013, 0.013, 0.13, 1.1], "600 K": [0.00089, 0.0089, 0.089, 0.86], "900 K": [0.00077, 0.0077, 0.077, 0.76]}}, "fermi_level_below_the_valence_band_top_eV": {"300 K": [-0.17, -0.11, -0.05, 0.02], "600 K": [-0.41, -0.29, -0.18, -0.05], "900 K": [-0.68, -0.5, -0.32, -0.14]}, "conductivity_mass_in_electron_masses": {"300 K": [7.1, 7.1, 7.2, 7.6], "600 K": [10, 10, 10, 11], "900 K": [13, 13, 14, 14]}, "seebeck_mass_in_electron_masses": {"300 K": [11, 11, 11, 12], "600 K": [11, 11, 11, 11], "900 K": [9.5, 9.5, 9.5, 9.4]}, "highest_power_factor_over_relaxation_time_1e10_W_per_m_K2_s": {"300 K": 18, "600 K": 23, "900 K": 22}, "doping_at_that_power_factor_per_cm3": {"300 K": 1e+21, "600 K": 1e+21, "900 K": 1e+21}, "seebeck_coefficient_at_that_power_factor_microvolt_per_K": {"300 K": 221, "600 K": 296, "900 K": 331}, "gap_of_these_bands_eV": 7.06}, "structure": {"cell": {"a": 4.794, "c": 21.244}, "sites": [["Sr", "3a", 0, 0, 0], ["Mg", "3b", 0, 0, 0.5], ["S", "6c", 0, 0, 0.2467], ["O", "6c", 0, 0, 0.3166], ["O", "18f", 0.0113, 0.2988, 0.2255]], "relaxed_in": "r²SCAN", "starting_structure": "a calculated one from the Alexandria database"}, "ground_state": {"method": "r²SCAN", "program": "dft", "energy_above_hull_meV_per_atom": 20, "magnetic_order": "none"}, "notes_on_the_results": {"notes": ["The holes are so heavy that they may hop rather than move in bands, which the calculation assumes.", "The bands have a gap of 7.06 eV, against a gap of 7.07 eV without spin–orbit coupling.", "Within 0.3 eV of their top, the valence bands have maxima at the zone-boundary point k = (0, 0, 1.5) (one valley), at the zone-boundary point k = (0, 0, 1.5) (one valley, 0.02 eV lower), at a point near k = (0.31, 0.36, 0.42) (2 valleys, 0.08 eV lower), at a point near k = (0.65, −0.33, 0.89) (2 valleys, 0.09 eV lower) and further off at other points. Here k is in the reciprocal axes of the conventional cell. Valleys with a barrier of under 15 meV between them count as one.", "The highest power factor is sought among the dopings of 10¹⁷ to 10²¹ per cm³ that give the coefficient the carriers' own sign, and leave the Fermi level within 0.5 eV of the gap. At 300, 600 and 900 K it is still rising at one of those limits."]}, "run_times": {"this_property": ["r²SCAN+SOC single point with band energies, 3 runs (12 atoms, 81 k-points): from 5 s (bands at 8 k-points) to 18 s (bands at 74 k-points) on 16 vCPUs, summing to 35 s.", "BoltzTraP2, band interpolation and Boltzmann transport (12 atoms, 8 bands, 106 irreducible k-points): 6 s on 4 vCPUs (Intel Xeon).", "BoltzTraP2, band interpolation and search for valleys (12 atoms, 8 bands, 106 irreducible k-points): 3 s on 4 vCPUs (Intel Xeon).", "Together these used 9.9 vCPU-minutes."]}}